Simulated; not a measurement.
{"fragment": "Ni(CH3CH(CH3)NCHCHNC(CH3)CH3)(iPr-dad)", "formula": "NiC16H31N4", "abbreviations": {"iPr-dad": "1,4-diisopropyl-1,4-diazabutadiene, C8H16N2"}, "face": "Ni₂Al₃(10-11)", "about": "Part of a network of reactions for the thermal atomic layer deposition of Ni2Al3 on itself. The slab was cut from the crystal at rev-vdW-DF2's lattice (a = 4.023, c = 4.895 Å), and is 8.5 Å thick, with its lowest 56% of atoms held and Al outermost. In rev-vdW-DF2 it had the lowest surface energy of 27 endings of 9 low-index faces that aren't polar, each in its smallest cell, at chemical potentials midway between those of the film's equilibria with its two neighbouring solids. In rev-vdW-DF2's tests of this slab with Cl, CO and an adatom, a finer k-mesh than the energies' moved an energy of adsorption by up to 0.01 eV (0.9%), a wider cell (where the site was the same) by 0.01 eV (0.9%), and more held layers by 0.04 eV (2.9%), where the percentages are of those energies' mean size.", "method": "Plane-wave PAW DFT. rev-vdW-DF2 made the structures and vibrations, from starts that learned potentials proposed, and r²SCAN+rVV10, optB88-vdW and RPBE are single points on those structures. optB88-vdW is close kin to rev-vdW-DF2, so their agreement shows little, and RPBE has no dispersion, so it binds large fragments too weakly. A star marks what is adsorbed. Each fragment is alone in its cell on a clean face, where a film that grows is crowded and rough. Energies are electronic, with no zero-point energy unless they say so. The slab is Al96Ni48, with its lowest 80 atoms held, in a cell of 1.93 nm² by 27.5 Å, with a dipole correction. Its k-mesh is 2×2 shifted for structures and 3×3 for energies, which are extrapolated from a Gaussian smearing of 0.2 eV. Each energy had a search for lower electronic states. rev-vdW-DF2's also tested for a magnet, and the other methods have spin only where it found one. Free molecules and solids were relaxed in rev-vdW-DF2 too, in cells and meshes of their own, and each method has one cutoff for them and the slab. Atoms count as bonded within 1.22 times the sum of their covalent radii plus 0.1 Å, and hollows of different stacking aren't told apart. Wavenumbers are with the slab held still, so by the reduced mass the stretch of a bond to one of its atoms is too low, by up to about half where that atom is much the lighter.", "search": "The learned potential PET-MAD relaxed 112 starts, which were made by docking it at random sites. It then tried 96 changes to the lowest. Another learned potential relaxed 144 more starts. DFT relaxed 3 of the proposed structures.", "known_errors": ["Against 9 binding energies of H, O and small molecules on Ru, Rh and Ir, derived from measurements, the mean absolute error was 0.33 eV (29% of the mean size) in rev-vdW-DF2, 0.49 (43%) in r²SCAN+rVV10, 0.33 (29%) in optB88-vdW and 0.29 (25%) in RPBE. In rev-vdW-DF2, all of them were too strong. RPBE's error is mostly that of NH₃ and two alkanes, which it binds too weakly or not at all. In rev-vdW-DF2, 7 differences between them of over 0.2 eV (0.61 on average) were 25% off, and 100% had the right sign. So rev-vdW-DF2 missed our pass mark (0.2 eV and 25%, with differences under 50% off and 85% right in sign). Trends between faces are barely tested. No measured case had a halogen, a precursor or a large ligand, or was on Mo or a compound.", "In all 26 whole reactions that were checked against tabulated enthalpies (of metal halides, carbonyls and RuO₄), all four methods put the way from the gaseous precursor to the film too far uphill, by a mean 1.6 to 1.9 eV a molecule (47% to 57% of the mean size). Their spread doesn't show this error, and how it's shared among the steps is unknown.", "A random 75 early fragments were searched again, about three times as hard and from another seed. In rev-vdW-DF2 that found a state over 0.1 eV lower (3% of a mean formation energy) in 6 of them, by at most 0.8 eV. The larger ones among them had had about 50 to 65 starts on PET-MAD, where later ones have 112."], "first_starts_that_became_something_else_on_PET-MAD": {"Ni(iPr-dad)* + CH3CH(CH3)NCHCHNC(CH3)CH3*": 5, "Ni(CH3CH(CH3)NCHCNC(CH3)CH3)(iPr-dad)* + H*": 2, "Ni(CH3CH(CH3)NCHCHN(C(CH3)2)(CHNCH(CH3)2)CHNCH(CH3)CH3)*": 1, "Ni(CH3CH(CH3)NCHCHN(CH(CH3)2)(NCH(CH3)2)CHCHNC(CH3)CH3)*": 1, "others": 3}, "run_times": ["a search for a fragment's poses with the learned potential PET-MAD (196 atoms): 3,601 s on 16 vCPUs (Intel Xeon).", "relaxations with a learned potential, and not DFT (196 atoms): 43 s on one shared H100.", "rev-vdW-DF2 relaxation of a slab, 4 runs (144 to 196 atoms): 128 to 4,962 s each on 16 vCPUs (AMD EPYC, Intel Xeon).", "rev-vdW-DF2 single point on a slab, with a search for lower electronic states, 2 runs (144 atoms): 99 to 707 s each on 16 vCPUs (AMD EPYC, Intel Xeon).", "r²SCAN+rVV10 single point on a slab, with a search for lower electronic states (144 atoms): 380 s on 16 vCPUs (Intel Xeon).", "optB88-vdW single point on a slab, with a search for lower electronic states (144 atoms): 102 s on 16 vCPUs (AMD EPYC).", "RPBE single point on a slab, with a search for lower electronic states (144 atoms): 76 s on 16 vCPUs (AMD EPYC)."]}